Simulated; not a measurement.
{"formula": "Te2O5", "space_group": "P2_1", "property": "band gap", "method": {"name": "HSE06, without phonons or spin–orbit coupling, but for the values that name the coupling", "program": "dft", "known_error": "In our tests on 150 semiconductors to which it gave 1 to 4 eV, HSE06 missed the measured gap by 0.3 eV on average, and was up to about 1 eV too narrow in ionic ones."}, "notes": ["HSE06's band edges were sought on its k-mesh, at points where the ground state's bands lie at or near their edges, and where its own levels pointed to a narrower gap. So a place that symmetry doesn't fix is usually taken from those bands, and is only rough.", "The change that spin–orbit coupling makes to the gap is from HSE06 made self-consistent with it.", "Coordinates of k are in the reciprocal axes of the conventional cell."], "structure": {"cell": {"a": 5.411, "b": 4.73, "c": 8.028, "beta": 103.82}, "sites": [["Te", "2a", 0.1379, 0, 0.3785], ["Te", "2a", 0.2562, 0.3864, 0.0106], ["O", "2a", 0.0335, 0.6474, 0.0966], ["O", "2a", 0.1222, 0.347, 0.4884], ["O", "2a", 0.1676, 0.5795, 0.7931], ["O", "2a", 0.333, 0.2075, 0.2237], ["O", "2a", 0.4694, 0.1466, 0.9084]], "relaxed_in": "r²SCAN", "starting_structure": "a measured one from the Crystallography Open Database"}, "values": {"band_gap_eV": 3.17, "gap_type": "indirect", "valence_top_at": "near k = (0.42, 0, 0.08)", "conduction_bottom_at": "zone-boundary point k = (0, 0, 0.5)", "least_direct_gap_eV": 3.36, "least_direct_gap_at": "Γ", "band_gap_with_spin_orbit_eV": 3.16, "least_direct_gap_with_spin_orbit_eV": 3.36}, "ground_state": {"method": "r²SCAN", "program": "dft", "energy_above_hull_meV_per_atom": 0, "band_gap_eV": 2.42, "band_gap_with_spin_orbit_eV": 2.41, "magnetic_order": "none"}, "run_times": {"this_property": ["HSE06 single point with band energies, 2 runs (14 atoms, bands at 2 k-points): 39 s (18 k-points) and 69 s (48 k-points) on 16 vCPUs.", "HSE06+SOC single point with band energies (14 atoms, 18 k-points, bands at 2 k-points): 2.5 min on 16 vCPUs (Intel Xeon).", "Together these used 69 vCPU-minutes."]}}